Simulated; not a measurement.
{"title": "Diffusion of Ir through OsAl, by Os vacancies", "series": ["Guests in OsAl, on the Os site", "Ir in intermetallic compounds, on a host atom's site"], "method": "Plane-wave PAW DFT in our DFT code, in a neutral periodic cell of the ideal crystal, of fixed size, at 0 K, with no zero-point energy or spin–orbit coupling. The learned potential PET-MAD-S 1.6 proposed starting structures, and gives none of the values. r²SCAN relaxed them with quicker settings: a 2×2×2 k-mesh, a smearing of 0.2 eV, coarser grids, larger cores for a host's late metals, and plane waves that fade out around 390 eV. r²SCAN's energies are single points at those structures, on a 5×5×5 mesh (interpolated from a coarser one) with that cutoff at 570 eV and a search for lower electronic and magnetic states, and are extrapolated from a smearing of 0.1 eV to none. PBEsol, RPBE and optB86b-vdW gave single points on the coarse mesh, with spin only where r²SCAN has moments and with those structures stretched to each one's own lattice, and take r²SCAN's correction for the mesh.", "search": "The potential found 6 forms and tried 40 paths between them. r²SCAN then made 7 relaxations, screened the saddles that could matter by single points, and made 2 climbing-image elastic bands, from bent starts. No saddle's vibrations were calculated. The search allows one vacancy, within 5.4 Å of the guest, and at most one host atom on a wrong site, so it leaves out clusters of vacancies. This is diffusion through the perfect lattice, while in a real film grain boundaries are often much faster.", "definitions": "The migration barrier is the highest saddle of the lowest path found on which the guest can travel without end, over the defect's lowest form. The pair has to travel as a whole, so the vacancy must also get round the guest, or leave it and come back. A binding energy is positive where the two attract. The activation energies are the highest saddle over the lone guest on its site, with and without the cost of making the vacancy, and hold at low temperature while few guests are paired. But where a vacancy costs less than the binding energy, most guests on these sites are paired in equilibrium, so the one with equilibrium vacancies counts from the pair, and equals the migration barrier. Clusters aren't allowed for. A guest that prefers another sort of site has to pay that difference too. A removed host atom goes to a reservoir at either of two limits. Each is where the host meets that pure element (hexagonal close-packed Os; face-centred cubic Al) or, if that comes first, where the other element's vacancies cost nothing. Each method has its own limits, which are named as in r²SCAN. These are outer bounds, which ignore antisites, the host's other compounds and any that the guest would form. A relaxation volume is by how much the defect would swell a free crystal, and directions are on the conventional cell's three axes.", "known_errors": "Against measurements, the main method's activation energies with equilibrium vacancies, taken at a pure element's chemical potential or midway between the two and not at these records' narrower limits, were 51% off on average (2.25 eV, and at worst 101% too high, for Mo in MoSi₂) for 10 cases in TiC, ZrC, NbC, NiAl, MoSi₂, TiSi₂, CoSi₂ and TiN, and 9 were too high. That misses our mark for the values. The other functionals erred alike. The cell's size and the search's limits explain a part. The rest, which wasn't tested, is probably that real samples are off stoichiometry, and diffuse by clusters of defects or along boundaries. So diffusion in a real film may be many decades faster. The barrier wasn't checked apart from the other terms. In tests, a final mesh 1.6 times as dense moved 9 barriers by 0.01 eV on average (0.4% of their size, and 0.03 eV at most), and 21 vacancies' formation energies by 0.03 eV on average (1.4% of their size, and 0.13 eV at most). Cells of twice the size moved 14 barriers by 0.09 eV on average (3.0% of their size, and 0.39 eV at most), and 12 vacancies' formation energies by 0.07 eV on average (2.3% of their size, and 0.29 eV at most). VASP in our DFT code's place moved 7 barriers by 0.01 eV on average (0.3% of their size, and 0.02 eV at most), and 4 vacancies' formation energies by 0.01 eV on average (0.3% of their size, and 0.02 eV at most). The search can miss a lower path or form. Of 53 routes that a test searched again, twice as hard and with other potentials, 4 ended with a saddle or a resting form over 0.1 eV lower, and 2 with one that much higher, by up to 23% of the barrier. Binding energies are less sure in proportion. The denser mesh moved 7 of them by 0.03 eV on average (9% of their size, and 0.06 eV at most), and the larger cells moved 10 by 0.04 eV (10%, and 0.14 eV at most).", "doubts": ["Some of these results are doubtful; see the notes after them."], "host": {"name": "OsAl", "structure": "CsCl type", "space_group": "Pm-3m (221)", "r²SCAN lattice constants, Å": [2.998, 2.998, 2.998], "r²SCAN bulk modulus, GPa": 253, "supercell": "108 sites, at least 12.72 Å from their images", "formation energy, eV per atom": {"r²SCAN": -0.44, "PBEsol": -0.35, "RPBE": -0.36, "optB86b-vdW": -0.37}, "r²SCAN mean Bader charges, e": {"Os": -2.29, "Al": 2.29}, "r²SCAN chemical potentials, in eV from the pure elements'": {"Os-rich": {"Os": 0.0, "Al": -0.89}, "Al-rich": {"Os": -0.89, "Al": 0.0}}}, "values": {"migration barrier, eV": {"r²SCAN": 2.97, "PBEsol": 3.11, "RPBE": 2.85, "optB86b-vdW": 2.91}, "vacancy's formation energy, eV": {"against pure Os": {"r²SCAN": 1.46, "PBEsol": 1.39, "RPBE": 1.25, "optB86b-vdW": 1.36}, "Os-rich": {"r²SCAN": 1.46, "PBEsol": 1.39, "RPBE": 1.25, "optB86b-vdW": 1.36}, "Al-rich": {"r²SCAN": 0.57, "PBEsol": 0.69, "RPBE": 0.53, "optB86b-vdW": 0.63}}, "activation energy with equilibrium vacancies, eV": {"Os-rich": {"r²SCAN": 4.34, "PBEsol": 4.41, "RPBE": 4.01, "optB86b-vdW": 4.18}, "Al-rich": {"r²SCAN": 3.45, "PBEsol": 3.71, "RPBE": 3.28, "optB86b-vdW": 3.45}}, "binding energy of the lowest pair, eV": {"r²SCAN": 0.09, "PBEsol": 0.09, "RPBE": 0.09, "optB86b-vdW": 0.09}, "activation energy at a fixed concentration of vacancies, eV": {"r²SCAN": 2.88, "PBEsol": 3.02, "RPBE": 2.75, "optB86b-vdW": 2.82}, "r²SCAN binding energy of a pair 5.19 Å apart, eV": 0.0, "the path's highest hop that moves the guest": {"in which": "the guest moves 3.03 Å", "its top over the lowest pair, eV": {"r²SCAN": 2.93, "PBEsol": 3.03, "RPBE": 2.74, "optB86b-vdW": 2.84}}, "directions": "That barrier is for travel in all three dimensions.", "agreement": "r²SCAN, PBEsol, RPBE and optB86b-vdW put the migration barrier from 2.85 to 3.11 eV, a spread of 9% of r²SCAN's value."}, "rates": {"about": "Each is log₁₀ of a rate in s⁻¹, as ν exp(−E/kT) with that functional's energy. ν is 2.9 THz, the frequency in a sine-shaped well of the limiting hop's r²SCAN height, length and mass. That leaves out the entropy and the number of equivalent hops, which can add two or more decades, and an error of 0.1 eV is 0.75 decades at 400 °C.", "one pair's passages over the highest saddle": {"100 °C": {"r²SCAN": -27.7, "PBEsol": -29.6, "RPBE": -26.0, "optB86b-vdW": -26.8}, "400 °C": {"r²SCAN": -9.8, "PBEsol": -10.8, "RPBE": -8.9, "optB86b-vdW": -9.3}, "800 °C": {"r²SCAN": -1.5, "PBEsol": -2.2, "RPBE": -0.9, "optB86b-vdW": -1.2}}}, "the lowest form, in r²SCAN": {"form": "The guest is on a site of Os, 0.02 Å from its centre. Empty site: Os (3.0 Å from the guest).", "guest's nearest atoms' distances, Å": {"Al": [2.6, 2.6, 2.6, 2.6, 2.61, 2.61, 2.61, 2.61], "Os": [2.99, 2.99, 2.99, 2.99, 3.01]}, "guest's Bader charge, e": -2.55, "guest's Bader volume, Å³": 25.4, "guest's moment, μB": 0.0, "relaxation volume, Å³": -2.1, "atoms around the guest (x y z from it, Å)": "Al -1.51 -1.51 -1.48; Al 1.51 1.51 -1.48; Al 1.51 -1.51 -1.48; Al -1.51 1.51 -1.48; Al 1.49 1.49 1.53; Al 1.49 -1.49 1.53; Al -1.49 1.49 1.53; Al -1.49 -1.49 1.53; Os 2.99 0.00 0.03; Os 0.00 2.99 0.03; Os 0.00 -2.99 0.03; Os -2.99 0.00 0.03; Os 0.00 0.00 -3.01"}, "the highest saddle, in r²SCAN": {"on a hop in which": "an atom of Os moves 3.05 Å", "that atom's nearest atoms' distances, Å": {"Al": [2.4, 2.4, 2.4, 2.41]}, "guest's nearest atoms' distances, Å": {"Al": [2.59, 2.59, 2.59, 2.59, 2.61, 2.61, 2.63, 2.63], "Os": [2.9, 3.01, 3.02, 3.04, 3.04, 3.33]}, "guest's Bader charge, e": -2.37, "guest's Bader volume, Å³": 24.0, "guest's moment, μB": 0.0, "relaxation volume, Å³": 1.9, "atoms around the guest (x y z from it, Å)": "Al 1.46 -1.71 1.30; Al 1.46 1.71 1.30; Al -1.49 -1.48 1.52; Al -1.49 1.48 1.52; Al 1.46 -1.54 -1.52; Al 1.46 1.54 -1.52; Al -1.57 -1.47 -1.52; Al -1.57 1.47 -1.52; Os 2.90 0.00 0.00; Os -0.04 0.00 -3.01; Os -3.02 0.00 0.04; Os -0.10 3.04 -0.05; Os -0.10 -3.04 -0.05; Os 1.45 0.00 2.99"}, "path": {"about": "Energies here are r²SCAN's with the quicker settings, over form A, which is the lowest with the final ones. These hops can be repeated without end, and each round advances the guest by 1.73 Å along [1 1 1] on average.", "forms": {"A": {"energy, eV": 0.0, "form": "The guest is on a site of Os, 0.02 Å from its centre. Empty site: Os (3.0 Å from the guest)."}, "B": {"energy, eV": 0.1, "form": "The guest is on a site of Os, 0.01 Å from its centre. Empty site: Os (4.2 Å from the guest)."}}, "hops": [{"from": "A", "to": "B", "in which": "an atom of Os moves 3.05 Å", "top, eV": 3.0}, {"from": "B", "to": "A", "in which": "an atom of Os moves 3.05 Å", "top, eV": 3.0}, {"from": "A", "to": "A", "in which": "the guest moves 3.03 Å", "top, eV": 3.02}]}, "notes_on_the_results": {"doubts": ["A host atom's hop limits the path, and atoms can take wrong sites well under its top. Cycles with two host atoms on wrong sites weren't tried, so the barrier is an upper bound."]}, "run_times": ["r²SCAN relaxation of the perfect supercell, in our DFT code (108 atoms): 31 s on 16 vCPUs (AMD EPYC).", "r²SCAN single points at the full cutoff, on the fine mesh with a search for lower electronic states, and on the coarse mesh, in our DFT code, 7 runs (107 to 108 atoms): 37 to 48 s each on one H100.", "single points in PBEsol, RPBE, optB86b-vdW, in our DFT code, 4 runs (107 to 108 atoms): 13 to 24 s each on one H100.", "relaxations of a reference crystal or molecule in each functional, in our DFT code, 8 runs (1 to 2 atoms): 6 to 20 s each on 8 vCPUs (AMD EPYC).", "a search for forms and paths with the learned potential PET-MAD-S 1.6, which only proposes structures (107 atoms): 776 s on 8 vCPUs (AMD EPYC).", "a stretch of the search for the lowest path, which is many r²SCAN relaxations and elastic bands, in our DFT code (107 atoms): 52 s on one H100.", "a search for single sites' forms with the learned potential PET-MAD-S 1.6, which only proposes structures, 2 runs (107 to 108 atoms): 68 to 306 s each on 4 vCPUs (AMD EPYC, Intel Xeon).", "r²SCAN relaxations of one site, in our DFT code, 2 runs (107 to 108 atoms): 28 to 115 s each on 8 vCPUs (AMD EPYC, AMD EPYC 9755)."]}